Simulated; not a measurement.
{"formula": "ZrPdPb", "space_group": "F-43m", "property": "refractive index and optical absorption", "method": {"name": "r²SCAN by independent particles, moved to HSE06's gap, without excitons, local fields, phonons or spin–orbit coupling", "program": "dft", "known_error": "In our tests on 54 crystals with direct gaps over 1.2 eV, it missed the refractive index measured below the gap by 3% on average, while Abbe numbers were about a quarter too high, and absorption near the edge was often only half the measured."}, "notes": ["The onsets share the error of HSE06's gap. In our tests on nine compounds of Pd, Pt or Ir without moments, none an oxide, fluoride or chloride, HSE06 missed the measured gap by 0.3 eV on average, either way.", "The remaining notes are on the crystal's structure and ground state.", "Without spin–orbit coupling, the gap in r²SCAN of a compound of Pb, Bi or Po can be far wider than the real one, as it is in PbTe and Bi₂Te₃."], "caution": "Some of these results are doubtful; see the notes after them.", "structure": {"cell": {"a": 6.439}, "sites": [["Zr", "4a", 0, 0, 0], ["Pd", "4c", 0.25, 0.25, 0.25], ["Pb", "4b", 0.5, 0.5, 0.5]], "relaxed_in": "r²SCAN", "starting_structure": "a calculated one, made by putting other elements into a structure from the Materials Project or the Crystallography Open Database and relaxing it with the learned potential PET-OMat"}, "values": {"refractive_index_at_long_wavelengths": 4.44, "electronic_permittivity": 19.7, "refractive_index_at_589_nm": 5.12, "abbe_number": null, "onset_of_direct_absorption_at_1_per_μm_eV": 1.39, "onset_above_band_gap_eV": 0.87, "onset_of_direct_absorption_at_10_per_μm_eV": 1.6, "direct_absorption_at_589_nm_per_μm": 47, "efficiency_of_an_ideal_solar_cell_0.5_μm_thick_by_direct_absorption_percent": 7.4}, "ground_state": {"method": "r²SCAN", "program": "dft", "energy_above_hull_meV_per_atom": 0, "magnetic_order": "none"}, "notes_on_the_results": {"notes": ["Every transition is moved up by 0.17 eV, which makes the least direct gap 1.39 eV, as in HSE06. The band gap in HSE06 is 0.52 eV, and without phonons nothing is absorbed between the two.", "The transition across r²SCAN's least direct gap, at X, is allowed: its Kane energy 2|p|²/m is 1.60 eV, as a mean over polarisations. That is summed over the 2 transitions within about 0.03 eV of the lowest.", "Up to 8 eV, the mean ε₂, smoothed by 0.1 eV, has 5 peaks, of which the lowest in energy and the most prominent are 33 at 2.7 eV, 23 at 3.4 eV, 14 at 4.9 eV and 11 at 6.1 eV.", "Light of 589 nm lies above the direct gap, so the index there is the real part of a complex one, which we haven't tested and which can change fast with the wavelength. The index doesn't rise from 656 nm to 486, where it is 5.45 and 5.37, so it has no Abbe number.", "Sunlight (AM1.5G) offers 66.2 mA/cm² above the band gap of 0.52 eV, of which a film 500 nm thick on a mirror, with no reflection at its front, absorbs 33.0 by direct transitions. With only the radiative loss of a perfect absorber with that gap, a film's efficiency would be 7.4%. With so indirect a gap a real film also absorbs with a phonon's help, as silicon does, and could be far more efficient.", "Spin–orbit coupling, which is left out, narrows the least direct gap by 0.33 eV, and may move the onsets by as much. A solar cell's efficiency could be far from this one."]}, "run_times": {"this_property": ["HSE06 single point (3 atoms, 6×6×6 k-mesh): 7 s on 16 vCPUs (AMD EPYC).", "r²SCAN single point with independent-particle optics (3 atoms, 8×8×8 k-mesh, 46 bands, k·p interpolation between the k-points): 18 s on 4 vCPUs (AMD EPYC).", "r²SCAN single point with independent-particle optics (3 atoms, 8×8×8 k-mesh, 1 k-point for the optics, 16 empty bands): 6 s on 4 vCPUs (AMD EPYC).", "Together these used 3.5 vCPU-minutes."]}}